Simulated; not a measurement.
{"what": "the N 1s and O 1s XPS lines at a defect", "defect": "La in place of Ti", "place": "in the electrode's outer plane at interface 1", "stack": "orthorhombic Hf₀.₅Zr₀.₅O₂ between TiN(111) electrodes with 5.6 more O per nm²", "series": ["XPS lines: The electrode's outermost Ti site at interface 1, in a stack of orthorhombic Hf₀.₅Zr₀.₅O₂ between TiN(111) electrodes with 5.6 more O per nm², by what takes it"], "model": "The clean cell has 374 atoms and an area of 160 Å², with sides of 15.2 and 10.5 Å. It repeats the electrode and the oxide with no vacuum, so it's a shorted capacitor with two interfaces, whose outer planes of metal are 18.1 Å apart. The electrode is 7 atomic planes of rock-salt TiN(111), ending in Ti. It's strained by +1.6% and +1.3% in the plane, to fit the oxide, which has r²SCAN's lattice. The oxide has 9 O atoms beyond its formula for each interface. Its interior is polarised across the layers, from interface 2 towards interface 1, and its planes of Hf and Zr alternate. From interface 1 to 2, its planes of 12 cations have 20, 24, 25, 24, 24, 24 and 21 O atoms before, between and after them. The oxide's first layer at interface 1 is polarised the other way, which makes a head-to-head wall about 5 Å in, with an extra O atom. The learned potential PET-MAD annealed its faces from 2200 K, with springs that kept the electrode whole and the layers from mixing. r²SCAN took the lowest of 3 such stacks, tried 14 local disturbances on it (none of the last round lowered it by over 0.06 eV), and relaxed its atoms and period. It is one model, and a real interface has many structures. The Zr atoms at the head-to-head wall can trap electrons, which then count in the charge state of a defect beside them.", "method": "XPS binding energies by ΔSCF in VASP 6.6.1, with plane waves to 420 eV and PAW potentials, in the meta-GGA r²SCAN, the meta-GGA LAK and the GGA PBEsol, each self-consistent. A binding energy is the total energy with one core electron taken from one atom, less the ground state's, with the atoms held. The valence electrons relax about the hole. The hole is spherical and has no spin, and the other core electrons are frozen, so there are no multiplets, spin–orbit splittings, satellites or widths. The structures were relaxed beforehand in our DFT code's r²SCAN. The runs have the one k-point (¼, ¼, 0), 0.2 eV of Gaussian smearing and no spin. The electron goes to the Fermi level, so the cell stays neutral. The hole's periodic images are removed by this study's own model of a Gaussian charge between grounded plates, with the oxide's calculated optical permittivity. The metal's electrons screen the hole, partly on its own atom, whose gain is counted in the bands within about 1 eV of the Fermi level. Holes are made only in the metal and within about 5.5 Å of it, since in so small a cell a further one and its images can pull the oxide's conduction band down to the Fermi level. The defect has the lowest form that a search found near its site, from starts that were built by rule or proposed by learned potentials. It's named as it was built, and its bonds show what it became. Only a few of the added and near atoms have a hole. Most near ones were picked for a bond to an added atom or for the largest change of their potential in our DFT code, so they aren't typical. The Fermi level sets its charge. Its own images are removed by that model too, with the static permittivity and a charge that is fitted to the far atoms' levels. The PAW files are Hf_sv_GW, La, N, O, Ti_sv and Zr_sv. Where mixing didn't settle, a run went on by direct minimisation, and any error from FEXCP is that first try's.", "known_errors": "Against measurements, this study's HSE06 values (r²SCAN's at metals) were off on average by 0.32 eV (28.4%) in 55 shifts of atoms at interfaces or defects (with the right sign in 50 of the 51 of 0.3 eV or more), 0.33 eV (12.1%) in 16 shifts between layers (with the right sign in 16 of the 16 of 0.3 eV or more) and 0.42 eV (42% of a typical shift of 1 eV) in 38 lines counted from another element's or from a metal's Fermi level. Our marks are 25% with nine right signs in ten for each of the first two groups, and 0.5 eV for the third. By those, the first misses. Without GeO₂'s values, whose miss led us to change Ge's PAW file, the first group was 0.29 eV (26.6%) off, and the first misses. 49 more measured values have no calculated one. A measured peak's assignment to a bonding is itself often inferred, and some were measured on another shell, as Ga's and Ge's 3d. Of the shifts in the first two groups, O's 12 were 0.50 eV (32.1%) off. As a test of the frozen core, HSE06's shifts between gas molecules were set against all-electron ΔSCF in PySCF: N 1s was, on average over 5 shifts, 0.07 eV (2%) off; O 1s was, on average over 15 shifts, 0.02 eV (1%) off. The oxide's binding energies include this model's interface dipole, and are probably too high: against 18 measurements, such stacks' barriers for electrons in our DFT code's HSE06 were 0.8 eV off on average (25%) with oxidised interfaces and 1.3 eV (42%) with stoichiometric ones, mostly too low. In r²SCAN, in two stacks on Ru, a 4 × 4 mesh of k-points lowered the metal's line by 0.12 to 0.13 eV, which can be most of a metal atom's shift, and six of the oxide's by up to 0.06 eV (6% of a shift of 1 eV). In four stacks, twice the area moved eight of the oxide's lines by −0.07 to +0.12 eV. It raised most those whose hole draws part of an electron into the oxide, as happens where the barrier is low. ", "notes": ["The oxide's first layer at interface 1 is polarised the other way, which makes a head-to-head wall about 5 Å in, with an extra O atom. The Zr atoms at the head-to-head wall can trap electrons, which then count in the charge state of a defect beside them.", "No value is given where the hole and its periodic images pull an empty level of the oxide down to the Fermi level, and so draw electrons from the metal, which sudden photoemission need not do. That is so in r²SCAN, LAK and PBEsol for O186 in the clean stack and O174 in the clean stack.", "No hole was made on La, as in tests that pulled its empty 4f shell under the filled levels, and didn't converge."], "conventions": "A shift is positive where the binding energy is higher, and counts from a layer's mean line in the clean stack: N 1s from that of the electrode and O 1s from that of the orthorhombic Hf₀.₅Zr₀.₅O₂. A mean line is that of the layer's regular inner atoms, with their mean initial state and the mean screening of up to three of them. In the oxide they are those 3 to 5.5 Å from the metal, which screens them more than it would a thick film, and so unevenly that this zero is uncertain by a few tenths of an eV. A shift's initial-state part is that of the core's Kohn–Sham level in the ground state, and its final-state part is the rest, which comes from how the hole is screened. Each binding energy is calculated as a difference from the same line in a gas, and put on an absolute scale by the measured N 1s at 405.56 eV in NH₃ (as given in Huang, J. Chem. Theory Comput., 20, 7990, 2024) and O 1s at 539.9 eV in H₂O (as given in Huang, J. Chem. Theory Comput., 20, 7990, 2024). A shift uses no measured value. Bader charges are our DFT code's, in r²SCAN, without the hole. Atoms keep their numbers in the clean stack. A depth counts from the plane that divides two layers, which an interface's own atoms can lie on either side of. Added atoms follow the last. A change is an atom's binding energy with the defect, less its own in the clean stack. Places in Å count from the defect's centre, with z across the layers.", "mean_lines_of_the_clean_stack": [{"line": "N 1s", "layer": "electrode", "inner_atoms": 20, "of_which_a_hole_counts_in_the_mean": 1, "shift_eV": "the zero", "N 1s binding energy from the Fermi level, eV": {"r²SCAN": 396.98, "LAK": 396.9, "PBEsol": 397.24}, "standard_deviation_of_their_initial_state_shifts_in_PBEsol_eV": 0.02}, {"line": "O 1s", "layer": "orthorhombic Hf₀.₅Zr₀.₅O₂", "inner_atoms": 49, "of_which_a_hole_counts_in_the_mean": 1, "shift_eV": "the zero", "O 1s binding energy from the Fermi level, eV": {"r²SCAN": 531.78, "LAK": 531.75, "PBEsol": 531.77}, "standard_deviation_of_their_initial_state_shifts_in_PBEsol_eV": 0.37, "part of the line that is screening by the other layers, in the continuum model, eV": -0.31}], "the_same_atoms_in_the_clean_stack": [{"atom": "N104", "place": "1.1 Å into the electrode from the electrode's outer plane at interface 1", "bonds_angstrom": {"Ti121": 2.055, "Ti124": 2.06, "Ti125": 2.064, "Ti83": 2.101, "Ti86": 2.108, "Ti82": 2.118}, "bader_charge": -1.89, "N 1s shift, eV": {"r²SCAN": 0.64, "LAK": 0.65, "PBEsol": 0.59}, "parts_of_PBEsol's_shift_eV": {"initial_state": 0.42, "final_state": 0.17}, "N 1s binding energy from the Fermi level, eV": {"r²SCAN": 397.62, "LAK": 397.55, "PBEsol": 397.83}}, {"atom": "O363", "place": "1.3 Å outside the electrode's outer plane at interface 1", "bonds_angstrom": {"Hf156": 2.078, "Ti122": 2.157, "Ti121": 2.166, "Ti125": 2.18, "Hf158": 2.818}, "bader_charge": -1.41, "O 1s shift, eV": {"r²SCAN": -0.19, "LAK": -0.14, "PBEsol": -0.16}, "parts_of_PBEsol's_shift_eV": {"initial_state": 0.34, "final_state": -0.5}, "O 1s binding energy from the Fermi level, eV": {"r²SCAN": 531.59, "LAK": 531.61, "PBEsol": 531.61}}, {"atom": "N120", "place": "1.1 Å into the electrode from the electrode's outer plane at interface 1", "bonds_angstrom": {"Ti140": 2.049, "Ti121": 2.075, "Ti137": 2.083, "Ti99": 2.101, "Ti98": 2.114, "Ti82": 2.124}, "bader_charge": -1.9, "N 1s shift, eV": {"r²SCAN": 0.69, "LAK": 0.7, "PBEsol": 0.63}, "parts_of_PBEsol's_shift_eV": {"initial_state": 0.48, "final_state": 0.15}, "N 1s binding energy from the Fermi level, eV": {"r²SCAN": 397.67, "LAK": 397.6, "PBEsol": 397.87}}], "with_the_defect": [{"place": "0.3 Å outside the electrode's outer plane at interface 1", "new_bonds_angstrom": {"N101–La375": 2.42, "N104–La375": 2.37, "N120–La375": 2.42, "O142–La375": 2.37, "O143–La375": 2.44, "O363–La375": 2.44}, "broken_bonds_angstrom": {"Ti124–O142": 2.84}, "atoms_with_a_hole": [{"atom": "N104", "which": "bonded to the added La", "place": "1.2 Å into the electrode from the electrode's outer plane at interface 1", "bonds_angstrom": {"Ti86": 2.014, "Ti124": 2.102, "Ti125": 2.128, "Ti83": 2.147, "Ti82": 2.17, "La375": 2.366}, "bader_charge": -1.81, "N 1s shift, eV": {"r²SCAN": 0.03, "LAK": 0.02, "PBEsol": 0.01}, "parts_of_PBEsol's_shift_eV": {"initial_state": -0.09, "final_state": 0.1}, "N 1s binding energy from the Fermi level, eV": {"r²SCAN": 397.01, "LAK": 396.92, "PBEsol": 397.25}, "change_eV": {"r²SCAN": -0.61, "LAK": -0.63, "PBEsol": -0.57}, "parts_of_PBEsol's_change_eV": {"initial_state": -0.51, "final_state": -0.06}}, {"atom": "O363", "which": "bonded to the added La", "place": "1.6 Å into the orthorhombic Hf₀.₅Zr₀.₅O₂ from the electrode's outer plane at interface 1", "bonds_angstrom": {"Ti125": 2.221, "Hf158": 2.261, "Hf156": 2.263, "Ti122": 2.264, "La375": 2.437}, "bader_charge": -1.42, "O 1s shift, eV": {"r²SCAN": -0.7, "LAK": -0.73, "PBEsol": -0.58}, "parts_of_PBEsol's_shift_eV": {"initial_state": 0.03, "final_state": -0.61}, "O 1s binding energy from the Fermi level, eV": {"r²SCAN": 531.08, "LAK": 531.02, "PBEsol": 531.19}, "its_gain_of_electrons_with_the_hole_in_r²SCAN": -0.01, "change_eV": {"r²SCAN": -0.52, "LAK": -0.58, "PBEsol": -0.42}, "parts_of_PBEsol's_change_eV": {"initial_state": -0.31, "final_state": -0.11}}, {"atom": "N120", "which": "bonded to the added La", "place": "1.1 Å into the electrode from the electrode's outer plane at interface 1", "bonds_angstrom": {"Ti98": 2.051, "Ti140": 2.111, "Ti137": 2.118, "Ti99": 2.156, "Ti82": 2.161, "La375": 2.424}, "bader_charge": -1.82, "N 1s shift, eV": {"r²SCAN": 0.15, "LAK": 0.13, "PBEsol": 0.13}, "parts_of_PBEsol's_shift_eV": {"initial_state": 0.07, "final_state": 0.06}, "N 1s binding energy from the Fermi level, eV": {"r²SCAN": 397.13, "LAK": 397.03, "PBEsol": 397.37}, "change_eV": {"r²SCAN": -0.54, "LAK": -0.57, "PBEsol": -0.51}, "parts_of_PBEsol's_change_eV": {"initial_state": -0.42, "final_state": -0.09}}], "near_atoms_angstrom": {"La375": [0.0, 0.0, 0.0], "N104": [1.55, -0.9, -1.54], "O142": [-0.57, -1.89, 1.31], "N101": [-0.07, 1.89, -1.52], "N120": [-1.7, -0.89, -1.48], "O363": [1.83, 1.05, 1.22], "O143": [-1.74, 1.09, 1.32], "Ti125": [3.04, 0.1, -0.39], "Ti122": [1.47, 2.69, -0.3], "Ti138": [-1.57, 2.66, -0.27], "Hf156": [0.14, 1.96, 2.41], "Ti124": [1.55, -2.67, -0.41], "Ti83": [1.44, 0.94, -2.64], "Ti140": [-1.71, -2.65, -0.32], "Ti82": [-0.11, -1.74, -2.66], "Ti137": [-3.19, 0.1, -0.34], "Ti99": [-1.61, 0.94, -2.61]}, "PBEsol's initial-state changes of the near atoms' lines, with no hole, eV": {"N104 1s": -0.51, "O142 1s": -0.46, "N101 1s": -0.34, "N120 1s": -0.42, "O363 1s": -0.31, "O143 1s": -0.31, "Ti125 2p": -0.1, "Ti122 2p": -0.05, "Ti138 2p": 0.06, "Hf156 4f": -0.35, "Ti124 2p": -0.2, "Ti83 2p": 0.14, "Ti140 2p": -0.01, "Ti82 2p": 0.2, "Ti137 2p": 0.05, "Ti99 2p": 0.16}}], "agreement_of_the_functionals_on_the_changes": {"margin": 0.1, "all methods": {"on_each_atom's_sign": {"agree": 3, "disagree": 0}, "on_each_pair's_order": {"agree": 0, "disagree": 0, "too_close_to_tell": 3}}, "LAK against r²SCAN": {"on_each_atom's_sign": {"agree": 3, "disagree": 0}, "on_each_pair's_order": {"agree": 0, "disagree": 0, "too_close_to_tell": 3}, "mean_difference": -0.0367, "mean_absolute_difference_as_percent_of_the_mean_size": 6.6, "mean_absolute_difference_in_changes_between_atoms_as_percent_of_their_mean_size": null}, "PBEsol against r²SCAN": {"on_each_atom's_sign": {"agree": 3, "disagree": 0}, "on_each_pair's_order": {"agree": 0, "disagree": 0, "too_close_to_tell": 3}, "mean_difference": 0.0567, "mean_absolute_difference_as_percent_of_the_mean_size": 10.2, "mean_absolute_difference_in_changes_between_atoms_as_percent_of_their_mean_size": null}}, "median minutes for one hole on 32 CPUs, with each functional starting from the last one's orbitals": {"PBEsol": 29.1, "r²SCAN": 21.7, "LAK": 23.8}, "run_times": ["single points of the ground state in VASP, in PBEsol, then r²SCAN, then LAK, 2 runs (374 atoms): 4,543 to 5,075 s each on 32 vCPUs (AMD EPYC).", "single points with a core hole in VASP, in PBEsol, then r²SCAN, then LAK, 10 runs (374 atoms): 2,903 to 10,112 s each on 32 vCPUs (AMD EPYC, Intel Xeon)."]}